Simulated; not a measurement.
{"material": "amorphous Sc₀.₆Ta₀.₄O₁.₉ on 4H-SiC", "family": "amorphous insulators on GaN and silicon carbide", "design": {"channel": "4H-SiC", "host": "Sc", "guest": "Ta", "share": 0.4, "nitrogen": 0}, "what": "one periodic stack of amorphous Sc₀.₆Ta₀.₄O₁.₉ and 4H-SiC(0001), with two interfaces", "formula": "Sc19Ta13C120H24O73Si120", "method": "Quenched from the melt with the learned potential PET-MAD, and partly relaxed in r²SCAN with the channel's inner planes held. The barriers use this stack's line-up, HSE06 edges for the channel, and dielectric-dependent PBE0 edges for the vibrating glass. The channel is two mirrored halves, whose backs are capped with hydrogen and face each other across a gap.", "check_against_measurements": {"summary": "Barriers for holes were compared with 18 photoemission values from three groups, mostly of simple oxides on GaN. A change of insulator within one group's values was 0.63 eV off, against 1.03 eV for predicting no change, but among the metal oxides alone it was hardly better than predicting no change. Barriers for electrons failed the same check (1.6 eV off, no better than no change), and oxynitrides, the interface's own dipole and the other properties are unchecked.", "properties": {"barrier for holes": {"bar": "missed, with an error in a change of 0.63 eV, where 0.5 was allowed and predicting no change gives 1.03", "least_change_taken_as_resolved": "0.65 eV"}}, "failed": {"barrier for electrons": "an error in a change of 1.63 eV, against a bar of 0.50 and 1.60 for predicting no change"}}, "known_limit": "Against 12 measured cases on GaN and SiC, ten of this method's conduction edges were within about 0.8 eV, as often high as low. MgO's was about 3 eV too low, and that of an oxide of Al and Ti 1.5 eV too high. So a change in the barrier for electrons between insulators was no better than predicting none.", "caveats": ["By our own rule, a cell is partly crystallised if its cations' strongest Bragg peak is over half a perfect crystal's. Glassy ones have 0.15 to 0.4 of it, and some lie between.", "The hybrid's gaps of these glasses can miss those of real films by about 2 eV either way. Silica's is 9.9 eV against a measured 8.9 (Afanas'ev and Stesmans, 2000), and MgO's barriers on GaN are 2.3 eV for holes and 0.1 for electrons, against a measured 1.2 and 2.8 (Supardan and colleagues, 2019)."], "quench_ps": 13.8, "partly_crystallised": false, "strongest_bragg_peak_of_the_cations": 0.352, "barriers_ev": {"electrons": 0.809, "holes": 1.828}, "r2scan_gap_at_one_k_point_ev": 2.402, "largest_force_left_ev_angstrom": 0.088, "structure_from_learned_potential": {"lattice_angstrom": [[9.228, 5.328, 0.0], [-9.228, 5.328, 0.0], [0.0, 0.0, 43.693]], "sites_fractional": [["Si", 0.0003, 0.5033, 0.6286], ["Si", 0.1669, 0.8378, 0.6274], ["Si", 0.0016, 0.0045, 0.6262], ["Si", 0.1677, 0.3385, 0.6289], ["Si", 0.3387, 0.6724, 0.6291], ["Si", 0.3329, 0.167, 0.6259], ["Si", 0.4998, 0.4994, 0.6274], ["Si", 0.6676, 0.8359, 0.6265], ["Si", 0.5011, 0.005, 0.6259], ["Si", 0.6688, 0.3339, 0.6265], ["Si", 0.8317, 0.6654, 0.627], ["Si", 0.8352, 0.1685, 0.6273], ["C", 0.1687, 0.6694, 0.6146], ["C", 0.333, 0.0007, 0.612], ["C", 0.1676, 0.1712, 0.6128], ["C", 0.3344, 0.5039, 0.6138], ["C", 0.5013, 0.8366, 0.613], ["C", 0.5015, 0.3335, 0.6128], ["C", 0.6665, 0.668, 0.6131], ["C", 0.8344, 0.0022, 0.6127], ["C", 0.6695, 0.1687, 0.6122], ["C", 0.8347, 0.5011, 0.6127], ["C", 0.9989, 0.8348, 0.6132], ["C", 0.0004, 0.3367, 0.6137], ["Si", 0.1671, 0.6668, 0.5704], ["Si", 0.3331, 0.9998, 0.5692], ["Si", 0.1667, 0.1679, 0.5696], ["Si", 0.3332, 0.5008, 0.5702], ["Si", 0.4998, 0.8334, 0.5696], ["Si", 0.5003, 0.3333, 0.5696], ["Si", 0.6666, 0.6668, 0.5697], ["Si", 0.8335, 0.0005, 0.5694], ["Si", 0.6674, 0.1672, 0.5693], ["Si", 0.8337, 0.5, 0.5696], ["Si", 0.9997, 0.8334, 0.5697], ["Si", 0.0, 0.3341, 0.5701], ["C", 0.1667, 0.5, 0.5553], ["C", 0.3333, 0.8333, 0.5553], ["C", 0.1667, 1.0, 0.5553], ["C", 0.3333, 0.3333, 0.5553], ["C", 0.5, 0.6667, 0.5553], ["C", 0.5, 0.1667, 0.5553], ["C", 0.6667, 0.5, 0.5553], ["C", 0.8333, 0.8333, 0.5553], ["C", 0.6667, 1.0, 0.5553], ["C", 0.8333, 0.3333, 0.5553], ["C", 0.0, 0.6667, 0.5553], ["C", 0.0, 0.1667, 0.5553], ["Si", 0.1667, 0.5, 0.5119], ["Si", 0.3333, 0.8333, 0.5119], ["Si", 0.1667, 1.0, 0.5119], ["Si", 0.3333, 0.3333, 0.5119], ["Si", 0.5, 0.6667, 0.5119], ["Si", 0.5, 0.1667, 0.5119], ["Si", 0.6667, 0.5, 0.5119], ["Si", 0.8333, 0.8333, 0.5119], ["Si", 0.6667, 1.0, 0.5119], ["Si", 0.8333, 0.3333, 0.5119], ["Si", 0.0, 0.6667, 0.5119], ["Si", 0.0, 0.1667, 0.5119], ["C", 0.1667, 0.6667, 0.4975], ["C", 0.3333, 0.0, 0.4975], ["C", 0.1667, 0.1667, 0.4975], ["C", 0.3333, 0.5, 0.4975], ["C", 0.5, 0.8333, 0.4975], ["C", 0.5, 0.3333, 0.4975], ["C", 0.6667, 0.6667, 0.4975], ["C", 0.8333, 0.0, 0.4975], ["C", 0.6667, 0.1667, 0.4975], ["C", 0.8333, 0.5, 0.4975], ["C", 0.0, 0.8333, 0.4975], ["C", 0.0, 0.3333, 0.4975], ["Si", 0.1667, 0.6667, 0.4543], ["Si", 0.3333, 0.0, 0.4543], ["Si", 0.1667, 0.1667, 0.4543], ["Si", 0.3333, 0.5, 0.4543], ["Si", 0.5, 0.8333, 0.4543], ["Si", 0.5, 0.3333, 0.4543], ["Si", 0.6667, 0.6667, 0.4543], ["Si", 0.8333, 0.0, 0.4543], ["Si", 0.6667, 0.1667, 0.4543], ["Si", 0.8333, 0.5, 0.4543], ["Si", 0.0, 0.8333, 0.4543], ["Si", 0.0, 0.3333, 0.4543], ["C", 1.0, 0.5, 0.44], ["C", 0.1667, 0.8333, 0.44], ["C", 0.0, 0.0, 0.44], ["C", 0.1667, 0.3333, 0.44], ["C", 0.3333, 0.6667, 0.44], ["C", 0.3333, 0.1667, 0.44], ["C", 0.5, 0.5, 0.44], ["C", 0.6667, 0.8333, 0.44], ["C", 0.5, 1.0, 0.44], ["C", 0.6667, 0.3333, 0.44], ["C", 0.8333, 0.6667, 0.44], ["C", 0.8333, 0.1667, 0.44], ["Si", 1.0, 0.5, 0.3967], ["Si", 0.1667, 0.8333, 0.3967], ["Si", 0.0, 0.0, 0.3967], ["Si", 0.1667, 0.3333, 0.3967], ["Si", 0.3333, 0.6667, 0.3967], ["Si", 0.3333, 0.1667, 0.3967], ["Si", 0.5, 0.5, 0.3967], ["Si", 0.6667, 0.8333, 0.3967], ["Si", 0.5, 1.0, 0.3967], ["Si", 0.6667, 0.3333, 0.3967], ["Si", 0.8333, 0.6667, 0.3967], ["Si", 0.8333, 0.1667, 0.3967], ["C", 0.1667, 0.6667, 0.3823], ["C", 0.3333, 0.0, 0.3823], ["C", 0.1667, 0.1667, 0.3823], ["C", 0.3333, 0.5, 0.3823], ["C", 0.5, 0.8333, 0.3823], ["C", 0.5, 0.3333, 0.3823], ["C", 0.6667, 0.6667, 0.3823], ["C", 0.8333, 0.0, 0.3823], ["C", 0.6667, 0.1667, 0.3823], ["C", 0.8333, 0.5, 0.3823], ["C", 0.0, 0.8333, 0.3823], ["C", 0.0, 0.3333, 0.3823], ["H", 0.1667, 0.6667, 0.3578], ["H", 0.3333, 0.0, 0.3578], ["H", 0.1667, 0.1667, 0.3578], ["H", 0.3333, 0.5, 0.3578], ["H", 0.5, 0.8333, 0.3578], ["H", 0.5, 0.3333, 0.3578], ["H", 0.6667, 0.6667, 0.3578], ["H", 0.8333, 0.0, 0.3578], ["H", 0.6667, 0.1667, 0.3578], ["H", 0.8333, 0.5, 0.3578], ["H", 0.0, 0.8333, 0.3578], ["H", 0.0, 0.3333, 0.3578], ["Si", 0.9981, 0.5011, 0.0], ["Si", 0.1647, 0.8332, 0.9995], ["Si", 0.9981, 0.0002, 0.0004], ["Si", 0.1697, 0.3369, 0.9991], ["Si", 0.3327, 0.6665, 0.9978], ["Si", 0.332, 0.167, 0.9997], ["Si", 0.4984, 0.5, 0.9981], ["Si", 0.6669, 0.8358, 1.0], ["Si", 0.4936, 0.9987, 0.0006], ["Si", 0.6659, 0.336, 0.0001], ["Si", 0.8336, 0.6689, 0.0], ["Si", 0.8334, 0.1685, 0.9998], ["C", 0.1664, 0.6661, 0.0136], ["C", 0.3298, 0.9997, 0.0149], ["C", 0.1651, 0.168, 0.0137], ["C", 0.3342, 0.5023, 0.0137], ["C", 0.4985, 0.8329, 0.0137], ["C", 0.4996, 0.3351, 0.0141], ["C", 0.6661, 0.6676, 0.0133], ["C", 0.8322, 0.002, 0.0146], ["C", 0.6649, 0.1671, 0.0136], ["C", 0.8328, 0.5021, 0.0144], ["C", 0.9988, 0.8338, 0.0144], ["C", 0.0005, 0.3349, 0.0136], ["Si", 0.1669, 0.6664, 0.0571], ["Si", 0.3326, 0.9999, 0.0577], ["Si", 0.1665, 0.1671, 0.0573], ["Si", 0.3336, 0.5006, 0.0571], ["Si", 0.4994, 0.8328, 0.0573], ["Si", 0.4999, 0.3338, 0.0573], ["Si", 0.6664, 0.6666, 0.0572], ["Si", 0.8331, 0.0004, 0.0577], ["Si", 0.6662, 0.1667, 0.0573], ["Si", 0.8333, 0.5006, 0.0577], ["Si", 0.9998, 0.8333, 0.0576], ["Si", 0.0004, 0.3337, 0.0573], ["C", 0.1667, 0.5, 0.0719], ["C", 0.3333, 0.8333, 0.0719], ["C", 0.1667, 1.0, 0.0719], ["C", 0.3333, 0.3333, 0.0719], ["C", 0.5, 0.6667, 0.0719], ["C", 0.5, 0.1667, 0.0719], ["C", 0.6667, 0.5, 0.0719], ["C", 0.8333, 0.8333, 0.0719], ["C", 0.6667, 1.0, 0.0719], ["C", 0.8333, 0.3333, 0.0719], ["C", 0.0, 0.6667, 0.0719], ["C", 0.0, 0.1667, 0.0719], ["Si", 0.1667, 0.5, 0.1153], ["Si", 0.3333, 0.8333, 0.1153], ["Si", 0.1667, 1.0, 0.1153], ["Si", 0.3333, 0.3333, 0.1153], ["Si", 0.5, 0.6667, 0.1153], ["Si", 0.5, 0.1667, 0.1153], ["Si", 0.6667, 0.5, 0.1153], ["Si", 0.8333, 0.8333, 0.1153], ["Si", 0.6667, 1.0, 0.1153], ["Si", 0.8333, 0.3333, 0.1153], ["Si", 0.0, 0.6667, 0.1153], ["Si", 0.0, 0.1667, 0.1153], ["C", 0.1667, 0.6667, 0.1297], ["C", 0.3333, 0.0, 0.1297], ["C", 0.1667, 0.1667, 0.1297], ["C", 0.3333, 0.5, 0.1297], ["C", 0.5, 0.8333, 0.1297], ["C", 0.5, 0.3333, 0.1297], ["C", 0.6667, 0.6667, 0.1297], ["C", 0.8333, 0.0, 0.1297], ["C", 0.6667, 0.1667, 0.1297], ["C", 0.8333, 0.5, 0.1297], ["C", 0.0, 0.8333, 0.1297], ["C", 0.0, 0.3333, 0.1297], ["Si", 0.1667, 0.6667, 0.1729], ["Si", 0.3333, 0.0, 0.1729], ["Si", 0.1667, 0.1667, 0.1729], ["Si", 0.3333, 0.5, 0.1729], ["Si", 0.5, 0.8333, 0.1729], ["Si", 0.5, 0.3333, 0.1729], ["Si", 0.6667, 0.6667, 0.1729], ["Si", 0.8333, 0.0, 0.1729], ["Si", 0.6667, 0.1667, 0.1729], ["Si", 0.8333, 0.5, 0.1729], ["Si", 0.0, 0.8333, 0.1729], ["Si", 0.0, 0.3333, 0.1729], ["C", 1.0, 0.5, 0.1872], ["C", 0.1667, 0.8333, 0.1872], ["C", 0.0, 0.0, 0.1872], ["C", 0.1667, 0.3333, 0.1872], ["C", 0.3333, 0.6667, 0.1872], ["C", 0.3333, 0.1667, 0.1872], ["C", 0.5, 0.5, 0.1872], ["C", 0.6667, 0.8333, 0.1872], ["C", 0.5, 1.0, 0.1872], ["C", 0.6667, 0.3333, 0.1872], ["C", 0.8333, 0.6667, 0.1872], ["C", 0.8333, 0.1667, 0.1872], ["Si", 1.0, 0.5, 0.2305], ["Si", 0.1667, 0.8333, 0.2305], ["Si", 0.0, 0.0, 0.2305], ["Si", 0.1667, 0.3333, 0.2305], ["Si", 0.3333, 0.6667, 0.2305], ["Si", 0.3333, 0.1667, 0.2305], ["Si", 0.5, 0.5, 0.2305], ["Si", 0.6667, 0.8333, 0.2305], ["Si", 0.5, 1.0, 0.2305], ["Si", 0.6667, 0.3333, 0.2305], ["Si", 0.8333, 0.6667, 0.2305], ["Si", 0.8333, 0.1667, 0.2305], ["C", 0.1667, 0.6667, 0.2449], ["C", 0.3333, 0.0, 0.2449], ["C", 0.1667, 0.1667, 0.2449], ["C", 0.3333, 0.5, 0.2449], ["C", 0.5, 0.8333, 0.2449], ["C", 0.5, 0.3333, 0.2449], ["C", 0.6667, 0.6667, 0.2449], ["C", 0.8333, 0.0, 0.2449], ["C", 0.6667, 0.1667, 0.2449], ["C", 0.8333, 0.5, 0.2449], ["C", 0.0, 0.8333, 0.2449], ["C", 0.0, 0.3333, 0.2449], ["H", 0.1667, 0.6667, 0.2694], ["H", 0.3333, 0.0, 0.2694], ["H", 0.1667, 0.1667, 0.2694], ["H", 0.3333, 0.5, 0.2694], ["H", 0.5, 0.8333, 0.2694], ["H", 0.5, 0.3333, 0.2694], ["H", 0.6667, 0.6667, 0.2694], ["H", 0.8333, 0.0, 0.2694], ["H", 0.6667, 0.1667, 0.2694], ["H", 0.8333, 0.5, 0.2694], ["H", 0.0, 0.8333, 0.2694], ["H", 0.0, 0.3333, 0.2694], ["O", 0.9575, 0.159, 0.7183], ["Ta", 0.2941, 0.7765, 0.8233], ["O", 0.8597, 0.6772, 0.7812], ["O", 0.3345, 0.6687, 0.9598], ["Sc", 0.193, 0.7169, 0.6981], ["O", 0.4662, 0.5903, 0.8886], ["Sc", 0.0268, 0.3531, 0.697], ["Ta", 0.8356, 0.858, 0.9331], ["O", 0.0117, 0.0052, 0.7803], ["O", 0.1573, 0.0876, 0.857], ["O", 0.2717, 0.2015, 0.717], ["Ta", 0.6462, 0.1554, 0.6934], ["O", 0.0503, 0.1944, 0.9012], ["O", 0.787, 0.8773, 0.8555], ["O", 0.8361, 0.1715, 0.9618], ["O", 0.8252, 0.6434, 0.6642], ["Sc", 0.3552, 0.5046, 0.9301], ["Sc", 0.882, 0.0858, 0.8649], ["Sc", 0.379, 0.9444, 0.7549], ["Ta", 0.8824, 0.571, 0.8119], ["O", 0.9923, 0.937, 0.7161], ["O", 0.8947, 0.3829, 0.909], ["O", 0.7791, 0.9741, 0.9103], ["O", 0.8167, 0.333, 0.7132], ["Ta", 0.839, 0.5123, 0.9343], ["O", 0.5353, 0.1449, 0.7264], ["Sc", 0.74, 0.3064, 0.8748], ["Sc", 0.0119, 0.3104, 0.9332], ["O", 0.1698, 0.4936, 0.9094], ["O", 0.3532, 0.7632, 0.7844], ["Sc", 0.6502, 0.0289, 0.9356], ["O", 0.524, 0.0943, 0.7848], ["O", 0.7137, 0.8094, 0.7186], ["Ta", 0.0894, 0.5712, 0.8815], ["Sc", 0.0066, 0.8299, 0.7539], ["O", 0.0045, 0.9223, 0.9061], ["O", 0.1604, 0.3453, 0.6659], ["O", 0.1764, 0.3497, 0.9614], ["O", 0.1234, 0.3484, 0.7728], ["O", 0.8365, 0.6685, 0.9609], ["O", 0.2305, 0.9175, 0.7195], ["O", 0.3363, 0.169, 0.9631], ["O", 0.6636, 0.3667, 0.802], ["O", 0.4411, 0.5769, 0.7182], ["Ta", 0.9773, 0.1652, 0.784], ["O", 0.4919, 0.5003, 0.9609], ["O", 0.6521, 0.4672, 0.7168], ["O", 0.3203, 0.0451, 0.9063], ["O", 0.8017, 0.1426, 0.7712], ["O", 0.3212, 0.1547, 0.663], ["Sc", 0.7184, 0.268, 0.764], ["O", 0.729, 0.7018, 0.9059], ["O", 0.9021, 0.4437, 0.778], ["O", 0.9806, 0.9841, 0.9632], ["O", 0.5295, 0.2467, 0.8584], ["Ta", 0.1838, 0.1152, 0.8973], ["O", 0.9979, 0.51, 0.667], ["O", 0.3986, 0.8111, 0.7217], ["Sc", 0.5896, 0.8004, 0.8785], ["O", 0.0031, 0.0117, 0.6643], ["Ta", 0.8492, 0.9864, 0.6975], ["O", 0.6715, 0.8434, 0.6642], ["O", 0.9764, 0.1787, 0.8254], ["O", 0.3271, 0.2031, 0.8044], ["O", 0.3562, 0.6959, 0.6671], ["O", 0.3588, 0.3117, 0.9055], ["Ta", 0.4882, 0.2001, 0.8154], ["O", 0.6041, 0.1569, 0.9104], ["O", 0.3356, 0.9776, 0.8336], ["O", 0.164, 0.8261, 0.9627], ["O", 0.4672, 0.8383, 0.8474], ["O", 0.6797, 0.3283, 0.6645], ["Sc", 0.8825, 0.7617, 0.8688], ["O", 0.6739, 0.3496, 0.9623], ["O", 0.1662, 0.8496, 0.6648], ["O", 0.4928, 0.8777, 0.9078], ["O", 0.1346, 0.5338, 0.7226], ["O", 0.1961, 0.9047, 0.7777], ["O", 0.8345, 0.1629, 0.6655], ["O", 0.7346, 0.569, 0.8472], ["Sc", 0.4434, 0.4017, 0.704], ["O", 0.6808, 0.8474, 0.9621], ["O", 0.0936, 0.6437, 0.8042], ["O", 0.4977, 0.491, 0.664], ["Sc", 0.3031, 0.8246, 0.9342], ["O", 0.5111, 0.0275, 0.6632], ["Ta", 0.5221, 0.7575, 0.7019], ["Sc", 0.1452, 0.9887, 0.8145], ["Sc", 0.1177, 0.5285, 0.7691], ["O", 0.6669, 0.423, 0.9084], ["O", 0.0075, 0.7807, 0.8337], ["Sc", 0.484, 0.2364, 0.931], ["O", 0.2119, 0.5988, 0.8478], ["O", 0.7147, 0.1191, 0.8616], ["O", 0.9731, 0.6615, 0.7194], ["O", 0.6712, 0.0029, 0.7081], ["O", 0.4815, 0.9903, 0.963], ["O", 0.9779, 0.4928, 0.9619], ["O", 0.9482, 0.6379, 0.9025], ["Sc", 0.5651, 0.4804, 0.8779], ["Sc", 0.4629, 0.0088, 0.8767], ["O", 0.2162, 0.7666, 0.891], ["Ta", 0.1825, 0.0336, 0.6951], ["Ta", 0.8214, 0.5191, 0.6966], ["O", 0.9219, 0.4723, 0.8516]]}, "structure_after_r2scan": {"lattice_angstrom": [[9.228, 5.328, 0.0], [-9.228, 5.328, 0.0], [0.0, 0.0, 43.693]], "sites_fractional": [["Si", 0.9988, 0.4997, 0.6286], ["Si", 0.1663, 0.8349, 0.6276], ["Si", 0.9994, 0.9999, 0.6268], ["Si", 0.1661, 0.3338, 0.6289], ["Si", 0.3343, 0.6665, 0.6279], ["Si", 0.3309, 0.1647, 0.6276], ["Si", 0.4993, 0.5034, 0.6283], ["Si", 0.6675, 0.8342, 0.6267], ["Si", 0.4998, 0.0006, 0.626], ["Si", 0.6675, 0.33, 0.6267], ["Si", 0.8302, 0.661, 0.6276], ["Si", 0.8342, 0.1659, 0.6272], ["C", 0.1664, 0.6668, 0.6144], ["C", 0.3325, 0.9998, 0.6127], ["C", 0.1659, 0.1669, 0.6133], ["C", 0.3323, 0.4997, 0.6134], ["C", 0.4998, 0.8329, 0.613], ["C", 0.4998, 0.3339, 0.6146], ["C", 0.6668, 0.6668, 0.6132], ["C", 0.8339, 0.0001, 0.6129], ["C", 0.6676, 0.1653, 0.6122], ["C", 0.8331, 0.4977, 0.6128], ["C", 0.9977, 0.8313, 0.6137], ["C", 0.9999, 0.3341, 0.6138], ["Si", 0.1665, 0.6664, 0.5702], ["Si", 0.3329, 0.9999, 0.5696], ["Si", 0.1665, 0.1669, 0.5699], ["Si", 0.3329, 0.4998, 0.57], ["Si", 0.4998, 0.8329, 0.5697], ["Si", 0.4998, 0.3335, 0.5702], ["Si", 0.6666, 0.6665, 0.5698], ["Si", 0.8335, 0.0001, 0.5695], ["Si", 0.6672, 0.1666, 0.5693], ["Si", 0.8335, 0.4994, 0.5697], ["Si", 0.9993, 0.8327, 0.5699], ["Si", 1.0, 0.3337, 0.5701], ["C", 0.1667, 0.5, 0.5553], ["C", 0.3333, 0.8333, 0.5553], ["C", 0.1667, 1.0, 0.5553], ["C", 0.3333, 0.3333, 0.5553], ["C", 0.5, 0.6667, 0.5553], ["C", 0.5, 0.1667, 0.5553], ["C", 0.6667, 0.5, 0.5553], ["C", 0.8333, 0.8333, 0.5553], ["C", 0.6667, 1.0, 0.5553], ["C", 0.8333, 0.3333, 0.5553], ["C", 0.0, 0.6667, 0.5553], ["C", 0.0, 0.1667, 0.5553], ["Si", 0.1667, 0.5, 0.5119], ["Si", 0.3333, 0.8333, 0.5119], ["Si", 0.1667, 1.0, 0.5119], ["Si", 0.3333, 0.3333, 0.5119], ["Si", 0.5, 0.6667, 0.5119], ["Si", 0.5, 0.1667, 0.5119], ["Si", 0.6667, 0.5, 0.5119], ["Si", 0.8333, 0.8333, 0.5119], ["Si", 0.6667, 1.0, 0.5119], ["Si", 0.8333, 0.3333, 0.5119], ["Si", 0.0, 0.6667, 0.5119], ["Si", 0.0, 0.1667, 0.5119], ["C", 0.1667, 0.6667, 0.4975], ["C", 0.3333, 0.0, 0.4975], ["C", 0.1667, 0.1667, 0.4975], ["C", 0.3333, 0.5, 0.4975], ["C", 0.5, 0.8333, 0.4975], ["C", 0.5, 0.3333, 0.4975], ["C", 0.6667, 0.6667, 0.4975], ["C", 0.8333, 0.0, 0.4975], ["C", 0.6667, 0.1667, 0.4975], ["C", 0.8333, 0.5, 0.4975], ["C", 0.0, 0.8333, 0.4975], ["C", 0.0, 0.3333, 0.4975], ["Si", 0.1667, 0.6667, 0.4543], ["Si", 0.3333, 0.0, 0.4543], ["Si", 0.1667, 0.1667, 0.4543], ["Si", 0.3333, 0.5, 0.4543], ["Si", 0.5, 0.8333, 0.4543], ["Si", 0.5, 0.3333, 0.4543], ["Si", 0.6667, 0.6667, 0.4543], ["Si", 0.8333, 0.0, 0.4543], ["Si", 0.6667, 0.1667, 0.4543], ["Si", 0.8333, 0.5, 0.4543], ["Si", 0.0, 0.8333, 0.4543], ["Si", 0.0, 0.3333, 0.4543], ["C", 1.0, 0.5, 0.44], ["C", 0.1667, 0.8333, 0.44], ["C", 0.0, 0.0, 0.44], ["C", 0.1667, 0.3333, 0.44], ["C", 0.3333, 0.6667, 0.44], ["C", 0.3333, 0.1667, 0.44], ["C", 0.5, 0.5, 0.44], ["C", 0.6667, 0.8333, 0.44], ["C", 0.5, 1.0, 0.44], ["C", 0.6667, 0.3333, 0.44], ["C", 0.8333, 0.6667, 0.44], ["C", 0.8333, 0.1667, 0.44], ["Si", 1.0, 0.5, 0.3967], ["Si", 0.1667, 0.8333, 0.3967], ["Si", 0.0, 0.0, 0.3967], ["Si", 0.1667, 0.3333, 0.3967], ["Si", 0.3333, 0.6667, 0.3967], ["Si", 0.3333, 0.1667, 0.3967], ["Si", 0.5, 0.5, 0.3967], ["Si", 0.6667, 0.8333, 0.3967], ["Si", 0.5, 1.0, 0.3967], ["Si", 0.6667, 0.3333, 0.3967], ["Si", 0.8333, 0.6667, 0.3967], ["Si", 0.8333, 0.1667, 0.3967], ["C", 0.1667, 0.6667, 0.3823], ["C", 0.3333, 0.0, 0.3823], ["C", 0.1667, 0.1667, 0.3823], ["C", 0.3333, 0.5, 0.3823], ["C", 0.5, 0.8333, 0.3823], ["C", 0.5, 0.3333, 0.3823], ["C", 0.6667, 0.6667, 0.3823], ["C", 0.8333, 0.0, 0.3823], ["C", 0.6667, 0.1667, 0.3823], ["C", 0.8333, 0.5, 0.3823], ["C", 0.0, 0.8333, 0.3823], ["C", 0.0, 0.3333, 0.3823], ["H", 0.1667, 0.6667, 0.3578], ["H", 0.3333, 0.0, 0.3578], ["H", 0.1667, 0.1667, 0.3578], ["H", 0.3333, 0.5, 0.3578], ["H", 0.5, 0.8333, 0.3578], ["H", 0.5, 0.3333, 0.3578], ["H", 0.6667, 0.6667, 0.3578], ["H", 0.8333, 0.0, 0.3578], ["H", 0.6667, 0.1667, 0.3578], ["H", 0.8333, 0.5, 0.3578], ["H", 0.0, 0.8333, 0.3578], ["H", 0.0, 0.3333, 0.3578], ["Si", 0.9971, 0.5016, 0.999], ["Si", 0.1665, 0.8331, 0.9999], ["Si", 0.9992, 0.9984, 0.0004], ["Si", 0.1704, 0.3365, 0.9989], ["Si", 0.3331, 0.6644, 0.9986], ["Si", 0.3336, 0.1668, 0.9995], ["Si", 0.4997, 0.5003, 0.9986], ["Si", 0.6687, 0.834, 1.0], ["Si", 0.4962, 0.9984, 0.0001], ["Si", 0.6671, 0.3363, 0.9997], ["Si", 0.8354, 0.6678, 0.0014], ["Si", 0.8335, 0.1666, 0.999], ["C", 0.1663, 0.665, 0.0136], ["C", 0.3324, 1.0, 0.0146], ["C", 0.1661, 0.1673, 0.0133], ["C", 0.3346, 0.5008, 0.014], ["C", 0.5001, 0.8324, 0.0135], ["C", 0.5006, 0.3346, 0.0139], ["C", 0.6672, 0.6669, 0.0138], ["C", 0.8336, 0.0013, 0.0144], ["C", 0.6661, 0.1671, 0.0131], ["C", 0.833, 0.5006, 0.0147], ["C", 0.0008, 0.8337, 0.0149], ["C", 0.0005, 0.3347, 0.0128], ["Si", 0.1665, 0.6658, 0.0571], ["Si", 0.3331, 0.9999, 0.0575], ["Si", 0.1665, 0.1668, 0.0571], ["Si", 0.3335, 0.5001, 0.0572], ["Si", 0.4998, 0.8328, 0.0571], ["Si", 0.5001, 0.3337, 0.0572], ["Si", 0.6664, 0.6664, 0.0573], ["Si", 0.8333, 0.0004, 0.0575], ["Si", 0.6663, 0.1666, 0.0571], ["Si", 0.8333, 0.5, 0.0577], ["Si", 0.0003, 0.8334, 0.0578], ["Si", 0.0003, 0.3337, 0.0569], ["C", 0.1667, 0.5, 0.0719], ["C", 0.3333, 0.8333, 0.0719], ["C", 0.1667, 1.0, 0.0719], ["C", 0.3333, 0.3333, 0.0719], ["C", 0.5, 0.6667, 0.0719], ["C", 0.5, 0.1667, 0.0719], ["C", 0.6667, 0.5, 0.0719], ["C", 0.8333, 0.8333, 0.0719], ["C", 0.6667, 1.0, 0.0719], ["C", 0.8333, 0.3333, 0.0719], ["C", 0.0, 0.6667, 0.0719], ["C", 0.0, 0.1667, 0.0719], ["Si", 0.1667, 0.5, 0.1153], ["Si", 0.3333, 0.8333, 0.1153], ["Si", 0.1667, 1.0, 0.1153], ["Si", 0.3333, 0.3333, 0.1153], ["Si", 0.5, 0.6667, 0.1153], ["Si", 0.5, 0.1667, 0.1153], ["Si", 0.6667, 0.5, 0.1153], ["Si", 0.8333, 0.8333, 0.1153], ["Si", 0.6667, 1.0, 0.1153], ["Si", 0.8333, 0.3333, 0.1153], ["Si", 0.0, 0.6667, 0.1153], ["Si", 0.0, 0.1667, 0.1153], ["C", 0.1667, 0.6667, 0.1297], ["C", 0.3333, 0.0, 0.1297], ["C", 0.1667, 0.1667, 0.1297], ["C", 0.3333, 0.5, 0.1297], ["C", 0.5, 0.8333, 0.1297], ["C", 0.5, 0.3333, 0.1297], ["C", 0.6667, 0.6667, 0.1297], ["C", 0.8333, 0.0, 0.1297], ["C", 0.6667, 0.1667, 0.1297], ["C", 0.8333, 0.5, 0.1297], ["C", 0.0, 0.8333, 0.1297], ["C", 0.0, 0.3333, 0.1297], ["Si", 0.1667, 0.6667, 0.1729], ["Si", 0.3333, 0.0, 0.1729], ["Si", 0.1667, 0.1667, 0.1729], ["Si", 0.3333, 0.5, 0.1729], ["Si", 0.5, 0.8333, 0.1729], ["Si", 0.5, 0.3333, 0.1729], ["Si", 0.6667, 0.6667, 0.1729], ["Si", 0.8333, 0.0, 0.1729], ["Si", 0.6667, 0.1667, 0.1729], ["Si", 0.8333, 0.5, 0.1729], ["Si", 0.0, 0.8333, 0.1729], ["Si", 0.0, 0.3333, 0.1729], ["C", 1.0, 0.5, 0.1872], ["C", 0.1667, 0.8333, 0.1872], ["C", 0.0, 0.0, 0.1872], ["C", 0.1667, 0.3333, 0.1872], ["C", 0.3333, 0.6667, 0.1872], ["C", 0.3333, 0.1667, 0.1872], ["C", 0.5, 0.5, 0.1872], ["C", 0.6667, 0.8333, 0.1872], ["C", 0.5, 1.0, 0.1872], ["C", 0.6667, 0.3333, 0.1872], ["C", 0.8333, 0.6667, 0.1872], ["C", 0.8333, 0.1667, 0.1872], ["Si", 1.0, 0.5, 0.2305], ["Si", 0.1667, 0.8333, 0.2305], ["Si", 0.0, 0.0, 0.2305], ["Si", 0.1667, 0.3333, 0.2305], ["Si", 0.3333, 0.6667, 0.2305], ["Si", 0.3333, 0.1667, 0.2305], ["Si", 0.5, 0.5, 0.2305], ["Si", 0.6667, 0.8333, 0.2305], ["Si", 0.5, 1.0, 0.2305], ["Si", 0.6667, 0.3333, 0.2305], ["Si", 0.8333, 0.6667, 0.2305], ["Si", 0.8333, 0.1667, 0.2305], ["C", 0.1667, 0.6667, 0.2449], ["C", 0.3333, 0.0, 0.2449], ["C", 0.1667, 0.1667, 0.2449], ["C", 0.3333, 0.5, 0.2449], ["C", 0.5, 0.8333, 0.2449], ["C", 0.5, 0.3333, 0.2449], ["C", 0.6667, 0.6667, 0.2449], ["C", 0.8333, 0.0, 0.2449], ["C", 0.6667, 0.1667, 0.2449], ["C", 0.8333, 0.5, 0.2449], ["C", 0.0, 0.8333, 0.2449], ["C", 0.0, 0.3333, 0.2449], ["H", 0.1667, 0.6667, 0.2694], ["H", 0.3333, 0.0, 0.2694], ["H", 0.1667, 0.1667, 0.2694], ["H", 0.3333, 0.5, 0.2694], ["H", 0.5, 0.8333, 0.2694], ["H", 0.5, 0.3333, 0.2694], ["H", 0.6667, 0.6667, 0.2694], ["H", 0.8333, 0.0, 0.2694], ["H", 0.6667, 0.1667, 0.2694], ["H", 0.8333, 0.5, 0.2694], ["H", 0.0, 0.8333, 0.2694], ["H", 0.0, 0.3333, 0.2694], ["O", 0.9605, 0.1368, 0.7188], ["Ta", 0.2596, 0.7777, 0.8198], ["O", 0.8596, 0.6624, 0.7848], ["O", 0.334, 0.6633, 0.9606], ["Sc", 0.1899, 0.6933, 0.6974], ["O", 0.4899, 0.5919, 0.8875], ["Sc", 0.018, 0.3304, 0.6966], ["Ta", 0.8416, 0.8451, 0.934], ["O", 0.0233, 0.9837, 0.775], ["O", 0.1668, 0.0965, 0.8603], ["O", 0.2581, 0.1666, 0.7191], ["Ta", 0.6446, 0.1402, 0.6933], ["O", 0.0466, 0.1856, 0.9045], ["O", 0.7868, 0.8496, 0.8561], ["O", 0.8337, 0.1651, 0.9609], ["O", 0.8213, 0.6351, 0.6649], ["Sc", 0.3636, 0.4995, 0.9294], ["Sc", 0.9023, 0.0631, 0.8658], ["Sc", 0.3798, 0.9175, 0.7547], ["Ta", 0.8629, 0.5238, 0.8099], ["O", 0.9774, 0.9013, 0.7159], ["O", 0.8934, 0.382, 0.9088], ["O", 0.7717, 0.9428, 0.9089], ["O", 0.813, 0.3192, 0.7132], ["Ta", 0.8301, 0.5186, 0.9319], ["O", 0.5299, 0.1248, 0.7263], ["Sc", 0.7423, 0.2829, 0.8749], ["Sc", 0.0105, 0.315, 0.934], ["O", 0.1752, 0.4882, 0.9073], ["O", 0.3349, 0.7427, 0.7836], ["Sc", 0.6525, 0.0115, 0.9336], ["O", 0.5172, 0.0732, 0.7847], ["O", 0.6886, 0.7792, 0.7177], ["Ta", 0.0932, 0.5686, 0.8809], ["Sc", 0.0131, 0.8024, 0.7566], ["O", 0.0055, 0.9164, 0.9054], ["O", 0.1607, 0.3347, 0.6661], ["O", 0.1786, 0.3511, 0.9612], ["O", 0.1192, 0.3255, 0.7732], ["O", 0.8413, 0.6691, 0.9629], ["O", 0.2175, 0.8856, 0.722], ["O", 0.3399, 0.1701, 0.9628], ["O", 0.6642, 0.3448, 0.7999], ["O", 0.4115, 0.5203, 0.7196], ["Ta", 0.9785, 0.1356, 0.7803], ["O", 0.4951, 0.5039, 0.9613], ["O", 0.6361, 0.444, 0.7141], ["O", 0.3165, 0.0375, 0.9085], ["O", 0.7961, 0.1089, 0.7734], ["O", 0.3198, 0.1564, 0.6653], ["Sc", 0.7122, 0.2332, 0.7637], ["O", 0.7596, 0.6664, 0.9111], ["O", 0.896, 0.4084, 0.7767], ["O", 0.9834, 0.9795, 0.963], ["O", 0.54, 0.2515, 0.8559], ["Ta", 0.1865, 0.1155, 0.9008], ["O", 0.9961, 0.5027, 0.6672], ["O", 0.402, 0.7778, 0.7191], ["Sc", 0.5793, 0.7963, 0.8725], ["O", 0.9976, 0.9992, 0.6652], ["Ta", 0.8372, 0.9605, 0.6986], ["O", 0.6715, 0.8387, 0.6645], ["O", 0.9946, 0.1179, 0.8219], ["O", 0.3278, 0.2026, 0.8035], ["O", 0.3411, 0.673, 0.6659], ["O", 0.3638, 0.3099, 0.9069], ["Ta", 0.4784, 0.1819, 0.815], ["O", 0.5975, 0.1337, 0.9073], ["O", 0.3357, 0.9899, 0.8347], ["O", 0.1678, 0.827, 0.963], ["O", 0.4453, 0.8384, 0.8453], ["O", 0.6778, 0.3192, 0.6645], ["Sc", 0.8952, 0.7458, 0.8678], ["O", 0.6749, 0.3513, 0.9616], ["O", 0.1677, 0.8444, 0.6654], ["O", 0.4912, 0.8589, 0.9072], ["O", 0.1284, 0.5131, 0.7221], ["O", 0.2075, 0.8906, 0.7832], ["O", 0.8343, 0.1602, 0.6654], ["O", 0.742, 0.5574, 0.8455], ["Sc", 0.4234, 0.3579, 0.7003], ["O", 0.6843, 0.8421, 0.962], ["O", 0.0742, 0.6207, 0.7999], ["O", 0.4967, 0.5171, 0.6658], ["Sc", 0.3054, 0.8133, 0.9367], ["O", 0.5081, 0.0141, 0.6634], ["Ta", 0.4993, 0.6923, 0.6991], ["Sc", 0.1429, 0.0011, 0.8166], ["Sc", 0.1178, 0.5073, 0.7686], ["O", 0.6627, 0.4018, 0.9063], ["O", 0.0605, 0.796, 0.8381], ["Sc", 0.4897, 0.2232, 0.9312], ["O", 0.2031, 0.6059, 0.8451], ["O", 0.757, 0.1175, 0.8612], ["O", 0.9595, 0.6353, 0.7213], ["O", 0.6888, 0.0098, 0.711], ["O", 0.4879, 0.9898, 0.9622], ["O", 0.9741, 0.4963, 0.961], ["O", 0.9641, 0.6343, 0.9006], ["Sc", 0.5686, 0.4642, 0.8751], ["Sc", 0.4256, 0.9731, 0.8784], ["O", 0.2279, 0.7645, 0.8922], ["Ta", 0.1674, 0.0024, 0.6961], ["Ta", 0.8127, 0.5019, 0.6964], ["O", 0.9207, 0.4599, 0.8498]]}, "definitions": "The barrier for holes is the channel's valence edge less the insulator's, and that for electrons is the insulator's conduction edge less the channel's. By our own rule, the glass's valence edge passes over one filled level for every 20 anions, which in oxides usually puts it 0.2 to 0.7 eV under the highest, and with nitrogen can put it further. Its conduction edge passes over up to as many empty levels that are spread over fewer than ten atoms.", "run_times": ["r²SCAN and HSE06 on the channel's crystal (8 atoms): 8 s on 16 vCPUs (Intel Xeon).", "melt, quench and vibrations of the glass with PET-MAD, 6 runs (104 atoms): 848 to 2,731 s each on 4 vCPUs (AMD EPYC, Intel Xeon).", "r²SCAN relaxation of the glass in the DFT code, 6 runs (104 atoms): 116 to 658 s each on 16 vCPUs (AMD EPYC, Intel Xeon).", "levels of the glass in the DFT code, once with HSE06 and twice with dielectric-dependent PBE0, 6 runs (104 atoms): 251 to 586 s each on 16 vCPUs (AMD EPYC, Intel Xeon).", "melt and quench of the insulator on the channel with PET-MAD, 10 runs (273 atoms): 531 to 1,534 s each on 16 vCPUs (AMD EPYC, Intel Xeon).", "r²SCAN relaxation of the stack in the DFT code, 10 runs (369 atoms): 210 to 668 s each on 16 vCPUs (Intel Xeon)."]}